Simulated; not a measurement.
{"formula": "SnO", "space_group": "P4/nmm", "property": "relaxed structure and ground state", "method": {"name": "r²SCAN", "program": "ABINIT 10.8.3", "in_general": "The crystal is relaxed with density functional theory in ABINIT, a plane-wave PAW code, using r²SCAN, a meta-GGA functional, with spin. DFT starts from a learned potential's guess (PET-MAD or PET-OMat) where that lies near the starting structure, and from the starting structure too where the guess goes far. A few collinear magnetic orders are tried wherever a moment survives, and the relaxation keeps the starting symmetry unless such an order lowers it. All this is at 0 K, for perfectly ordered crystals, without zero-point energy, spin–orbit coupling, a Hubbard U or long-range dispersion forces. ABINIT's PAW files are the JTH set, which was made with PBE.", "caveats": ["With this program's PAW files, the formation energies of some oxides, nitrides and fluorides lay 0.04 to 0.07 eV per atom from another program's in tests."]}, "structure": {"origin_choice": 2, "cell": {"a": 3.804, "c": 4.956}, "sites": [["Sn", "2c", 0.25, 0.25, 0.232], ["O", "2a", 0.75, 0.25, 0]], "relaxed_in": "r²SCAN", "starting_structure": "a measured one from the Crystallography Open Database", "before_relaxation": {"space_group": "P4/nmm", "origin_choice": 2, "cell": {"a": 3.799, "c": 4.841}, "sites": [["Sn", "2c", 0.25, 0.25, 0.2369], ["O", "2a", 0.75, 0.25, 0]]}}, "values": {"volume_Å3_per_atom": 17.93, "density_g_per_cm3": 6.24, "formation_energy_eV_per_atom": -1.36, "band_gap_eV": 0.38, "least_direct_gap_eV": 2.31, "magnetic_order": "none"}, "measured": ["Measured at an unlisted temperature: a = 3.799 Å and c = 4.841 Å (Izumi, Journal of Solid State Chemistry, 1981; COD 1100021). The relaxed volume is 2.6% larger. In the measured cell, the relaxed fractional coordinates put every atom within 0.03 Å of its measured place."], "notes_on_the_results": {"notes": ["Relaxed SnO: space group P4/nmm, 4 atoms in the primitive cell, 17.93 Å³ per atom, 6.24 g/cm³", "Neighbours: Sn has 4 O at 2.22 Å [SnO₄, all to one side, with angles of 74 and 118°]. O has 4 Sn at 2.22 Å. The shortest Sn–Sn distance is 3.54 Å.", "The strongest bonds, judged by their lengths, form layers, and the shortest contact between those is Sn–Sn at 3.78 Å.", "Formation energy: −1.360 eV per atom, from grey Sn (space group Fd-3m) and O₂ molecules.", "Magnetism: no moments survive from a start with parallel spins.", "Band gap (r²SCAN): 0.38 eV, indirect, from Γ to M. The least direct gap is 2.31 eV, at a point near k = (0, 0, 0.1). Here k is in the reciprocal axes of the conventional cell."]}, "run_times": {"this_calculation": ["ABINIT, r²SCAN single point (4 atoms, 64 k-points, spin-polarised, light settings): 41 s on 16 vCPUs (Intel Xeon).", "The learned potential PET-OMat, finite-difference Hessian to precondition DFT's relaxation, 2 runs (4 atoms): 6 to 14 s each on 4 vCPUs (AMD EPYC).", "ABINIT, r²SCAN relaxation, 2 runs (4 atoms): 2.2 min (256 k-points, 3 steps) and 2.6 min (150 k-points, 5 steps) on 16 vCPUs.", "ABINIT, r²SCAN single point with band energies (4 atoms, 256 k-points, bands at 182 k-points): 71 s on 16 vCPUs (AMD EPYC).", "Together these used 1.8 vCPU-hours."]}}